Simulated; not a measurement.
{"formula": "La3Al2CrO9", "space_group": "P-3m1", "property": "altermagnetism and spin splitting", "method": {"name": "r²SCAN+U (U = 1 eV on Cr)", "program": "dft", "known_error": "Its classing of a given order agreed with a second analysis for all 137 antiferromagnets in our tests, so it is as sure as the calculated order and structure."}, "notes": ["These values belong to the calculated collinear order, which may well not be the real one, and another order would have others.", "The remaining notes are on the crystal's structure and ground state.", "In our tests on oxides, the gap in r²SCAN with a U missed measured ones by 0.5 eV on average, and was about as often too wide as too narrow.", "r²SCAN+U can choose the wrong magnetic order, or give one to a crystal that really has none."], "values": {"is_altermagnet": false, "largest_spin_moment_within_a_sphere_μB": 2.34}, "structure": {"cell": {"a": 5.396, "c": 6.615}, "sites": [["La", "1a", 0, 0, 0], ["La", "2d", "1/3", "2/3", 0.3344], ["Al", "2d", "1/3", "2/3", 0.8379], ["Cr", "1b", 0, 0, 0.5], ["O", "3e", 0.5, 0, 0], ["O", "6i", 0.1699, 0.8301, 0.6714]], "relaxed_in": "r²SCAN+U (U = 1 eV on Cr)", "starting_structure": "a calculated one from the Alexandria database"}, "ground_state": {"method": "r²SCAN+U", "program": "dft", "energy_above_hull_meV_per_atom": 16, "magnetic_order": "antiferromagnetic"}, "notes_on_the_results": {"notes": ["In the calculated order, spins are opposed in 2/3 of the Cr–Cr pairs at 5.40 Å and in all at 6.61 Å. The real crystal's pattern can be another.", "It isn't an altermagnet, since a translation takes one spin's atoms to the other's, which makes the two spins' bands the same at every k-point. None of the orders that were searched is one."]}}